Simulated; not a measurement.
{"formula": "Ba6N3I2Cl", "space_group": "P-3m1", "property": "relaxed structure and formation energy", "method": {"name": "r²SCAN+rVV10", "program": "dft"}, "notes": ["A learned potential took the relaxation's first steps, and DFT finished it. No distortion of lower symmetry was looked for, except any that an order of spins or orbitals brings, so the crystal may be unstable against one.", "The values with spin–orbit coupling rest on a further run, with no atom moved. All the others leave it out.", "The hull is built from a list of measured and predicted phases of these elements, in the same method. Most of those were relaxed by a learned potential and then loosely by DFT, which in a few left the potential's cell as it was.", "A label such as Ba1 counts that element's sites, in the structure's order.", "The formation energy is relative to bcc Ba, N₂ molecules, solid I₂ and Cl₂ molecules.", "Our list of phases has no other structure of this formula, so none was compared.", "The gap in r²SCAN+rVV10 is typically 20 to 30% too narrow, by our tests."], "structure": {"cell": {"a": 4.145, "c": 24.129}, "sites": [["Ba", "2c", 0, 0, 0.2849], ["Ba", "2d", "1/3", "2/3", 0.0601], ["Ba", "2d", "1/3", "2/3", 0.5948], ["N", "1a", 0, 0, 0], ["N", "2d", "1/3", "2/3", 0.3452], ["I", "2d", "1/3", "2/3", 0.8275], ["Cl", "1b", 0, 0, 0.5]], "relaxed_in": "r²SCAN+rVV10", "before_relaxation": {"source": "a calculated one, made by putting other elements into a structure from the Materials Project or the Crystallography Open Database and relaxing it with the learned potential PET-OMat", "space_group": "P-3m1", "cell": {"a": 4.213, "c": 24.44}, "sites": [["Ba", "2c", 0, 0, 0.2844], ["Ba", "2d", "1/3", "2/3", 0.0603], ["Ba", "2d", "1/3", "2/3", 0.595], ["N", "1a", 0, 0, 0], ["N", "2d", "1/3", "2/3", 0.3447], ["I", "2d", "1/3", "2/3", 0.8278], ["Cl", "1b", 0, 0, 0.5]]}}, "values": {"formation_energy_eV_per_atom": -1.428, "energy_above_hull_meV_per_atom": 2, "cohesive_energy_eV_per_atom": 4.09, "band_gap_eV": 1.22, "gap_is_direct": true, "least_direct_gap_eV": 1.22, "density_g_per_cm3": 5.34, "volume_Å3_per_atom": 29.92, "magnetic_order": "none", "formation_energy_with_spin_orbit_eV_per_atom": -1.424, "band_gap_with_spin_orbit_eV": 1.21, "least_direct_gap_with_spin_orbit_eV": 1.21, "dimensions_of_bonding": 3, "is_polar": false, "nearest_neighbours_Å": {"Ba–N": 2.8, "Ba–Cl": 3.31, "Ba–I": 3.62}, "neighbours": {"Ba1 and Ba2": "3 N at 2.80 Å and 3 I at 3.62 Å [BaN₃I₃ octahedron, angles 70 to 96°]", "Ba3": "3 N at 2.80 Å and 3 Cl at 3.31 Å [BaN₃Cl₃ octahedron, angles 78 to 96°]", "N1 and N2": "6 Ba at 2.80 Å", "I": "6 Ba at 3.62 Å", "Cl": "6 Ba at 3.31 Å"}, "shortest_distances_of_other_pairs_Å": {"Ba–Ba": 3.76}, "lowest_mixture_of_other_formulas": [{"formula": "Ba2NI", "space_group": "R-3m", "share_of_atoms": 0.667, "formation_energy_eV_per_atom": -1.312, "structure_is_by_analogy": true}, {"formula": "Ba2NCl", "space_group": "R-3m", "share_of_atoms": 0.333, "formation_energy_eV_per_atom": -1.664, "structure_is_from": "the Materials Project"}], "energy_above_that_mixture_meV_per_atom": 2}, "notes_on_the_results": {"notes": ["Through their 3 N and 3 I, Ba1 and Ba2 each share edges with 12 Ba, and corners with 6 Ba (Ba–N/I–Ba 180°). Through its 3 N and 3 Cl, Ba3 shares edges with 12 Ba, and corners with 6 Ba (Ba–N/Cl–Ba 180°).", "The relaxed crystal is itself among the listed phases, one built by analogy with a form of Ba₆N₃Br₂Cl.", "No moments survive from a start with parallel spins.", "The band gap is direct, at M."], "on_the_method": {"known_error": "On compounds with a large volume per atom in our tests, it missed measured formation enthalpies by 0.06 eV per atom and volumes by 1.7% on average. Its competing phases and elements may have used any of our builds. Put on one zero, their energies agreed within 0.13 meV per atom in nine of ten, but about one magnetic run in fifty ended in another state."}}, "run_times": {"relaxation_and_ground_state": ["r²SCAN+rVV10 single point, 3 runs (12 atoms): from 8 s (25 k-points) to 16 s (144 k-points) on 4 vCPUs (Intel Xeon), summing to 37 s.", "r²SCAN+rVV10 relaxation (12 atoms, 36 k-points, 5 steps): 15 s on 4 vCPUs (Intel Xeon).", "r²SCAN+rVV10 single point with band energies (12 atoms, 36 k-points, bands at 32 k-points): 5 s on 16 vCPUs (AMD EPYC).", "r²SCAN+rVV10 single point with band energies (12 atoms, 36 k-points, bands at 7 k-points): 11 s on 4 vCPUs (Intel Xeon).", "r²SCAN+rVV10+SOC single point with band energies (12 atoms, 25 k-points, bands at 9 k-points): 5 s on 16 vCPUs (AMD EPYC).", "Together these used 6.9 vCPU-minutes."]}}